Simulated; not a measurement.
{"material": "amorphous Si₆₅N₁₈O₉C₈ at 2.671 g/cm³", "family": "covalent amorphous films", "design": {"base": "Si", "second": "N", "second_percent": 18, "third": "C", "third_percent": 8, "fourth": "O", "fourth_percent": 9, "packing": 104}, "nominal_atomic_percent": {"C": 8.0, "N": 18.0, "O": 9.0, "Si": 65.0}, "method": "One cell of this glass, which learned potentials quenched from the melt and DFT then relaxed. One cell's values scatter about the glass's. Springs hindered gas molecules from forming while it was hot, and where there is Si they also hinder any O from bonding to C or H. The density is an input. So fast a quench leaves far more dangling bonds than a real film has, and the composition may really crystallise or unmix. VASP then calculated the cells in r²SCAN+rVV10 at one k-point, without spin. A learned potential proposes how the ions follow a strain or a field, and directions in which it slides are pinned. That can leave one cell's modulus a fifth too high. The moduli are Voigt's averages, an upper bound. Neighbours are counted within 0.4 Å of the sum of their covalent radii but not across four-membered rings, and their means are over the atoms other than hydrogen. The mean bond length averages each kind of bond's median, and leaves out bonds to hydrogen. The formation energy is from the elements' crystals and molecules, with no correction. The electrons' responses are plain r²SCAN's. The spectrum is of independent electrons on a finer mesh, with the empty bands raised by HSE06's shift. The index is at 633 nm, from ε∞ in a finite field, with that spectrum's dispersion.", "check_against_measurements": {"summary": "Against measurements on deposited films, at their measured densities, this method's mean error, and its root-mean-square error in a change, were: Young's modulus 15% high and 31% (9 cases, and 4 with no value); index 31% high and 76% (10 cases, and 7 with no value); dielectric constant κ 4% low and 23% (13 cases, and 1 with no value). Over amorphous materials of all sorts, they were 1% high and 2% for 50 bond lengths, and 1% high and 13% for 53 coordination numbers. The index did no better than predicting no change. No formation energy or thermal conductivity was compared.", "properties": {"Young's modulus": {"bar": "missed, with an error in a change of 31%, against a bar of 22% and 143% for predicting no change", "least_change_taken_as_resolved": "37%"}, "dielectric constant κ": {"bar": "missed, with an error in a change of 23%, against a bar of 15% and 40% for predicting no change", "least_change_taken_as_resolved": "27%"}, "mean bond length": {"bar": "missed, with an error in a change of 2.7% among films, against a bar of 2% and 22% for predicting no change", "least_change_taken_as_resolved": "4%"}, "mean coordination number": {"bar": "missed, with an error in a change of 13% (15% among films), against a bar of 10% and 69% for predicting no change", "least_change_taken_as_resolved": "17%"}}, "failed": {"refractive index": "an error in a change of 76%, against a bar of 3.5% and 18% for predicting no change"}}, "atoms_in_the_cell": {"C": 8, "N": 18, "O": 9, "Si": 65}, "density_g_per_cm3": 2.671, "youngs_modulus_gpa": 165.047, "mean_coordination": 3.6, "mean_bond_length_angstrom": 2.027, "formation_energy_ev_per_atom": -0.51, "pressure_gpa": -0.002, "bulk_modulus_gpa": 103.898, "shear_modulus_gpa": 66.807, "failures": [], "structure_from_the_learned_potential": {"cubic_cell_side_angstrom": 11.295, "positions_angstrom": {"C": [[8.148, 8.138, 0.167], [4.745, 9.04, 4.255], [7.161, 10.259, 2.61], [2.287, 3.14, 7.989], [4.652, 4.662, 9.354], [4.844, 10.901, 1.326], [5.686, 4.601, 1.791], [3.48, 9.031, 10.434]], "N": [[0.334, 10.65, 6.442], [7.427, 5.251, 4.221], [4.684, 6.162, 3.906], [5.286, 3.481, 4.305], [4.159, 4.865, 6.407], [4.038, 2.505, 0.268], [1.021, 10.078, 9.37], [6.569, 3.095, 10.856], [3.1, 0.054, 8.181], [10.042, 6.13, 3.046], [4.292, 2.029, 6.493], [0.659, 5.861, 6.285], [6.502, 1.854, 2.132], [4.996, 0.677, 4.073], [6.683, 3.431, 6.521], [5.451, 7.908, 1.558], [2.911, 7.381, 5.743], [8.591, 3.508, 1.476]], "O": [[2.566, 1.1, 1.984], [2.911, 7.706, 2.651], [0.996, 8.286, 7.43], [2.542, 6.125, 8.122], [4.759, 1.893, 9.11], [2.65, 0.396, 10.788], [9.009, 7.45, 5.06], [10.128, 9.634, 8.597], [7.659, 7.472, 2.858]], "Si": [[10.06, 8.196, 0.273], [9.613, 6.465, 8.756], [7.814, 3.557, 9.7], [7.264, 1.739, 6.43], [6.475, 5.35, 8.971], [1.119, 10.335, 4.869], [1.765, 6.874, 1.765], [3.396, 4.719, 7.969], [8.599, 10.518, 3.956], [5.864, 4.933, 3.574], [4.921, 8.156, 9.455], [1.545, 1.303, 4.609], [4.843, 9.293, 0.381], [0.322, 9.694, 7.846], [7.259, 9.108, 10.064], [7.672, 4.743, 5.932], [1.747, 6.965, 6.936], [3.488, 5.861, 5.12], [10.836, 5.028, 7.365], [3.537, 1.729, 8.026], [10.473, 1.684, 8.618], [10.767, 9.993, 10.187], [8.548, 6.509, 3.814], [1.769, 4.393, 1.653], [5.783, 6.149, 0.749], [5.32, 10.508, 3.216], [3.556, 0.902, 0.729], [8.381, 8.329, 7.975], [0.337, 4.527, 11.01], [5.191, 0.687, 5.819], [0.604, 3.52, 8.856], [10.771, 9.969, 3.161], [4.022, 3.543, 1.678], [1.281, 2.085, 2.425], [1.316, 4.835, 4.998], [2.614, 10.534, 9.668], [9.739, 3.814, 5.772], [5.832, 9.443, 7.793], [0.087, 6.75, 10.27], [7.777, 0.118, 10.507], [3.139, 9.067, 5.303], [10.949, 1.005, 6.335], [5.13, 2.171, 3.206], [9.547, 2.698, 2.739], [7.228, 8.558, 1.746], [10.05, 0.738, 10.828], [7.861, 6.323, 10.878], [6.911, 3.267, 1.231], [4.971, 3.035, 10.239], [10.897, 7.589, 2.372], [10.719, 0.844, 1.782], [5.062, 3.465, 5.992], [2.308, 7.471, 10.819], [1.464, 2.842, 6.251], [9.037, 1.486, 4.892], [6.025, 8.428, 5.739], [9.263, 4.395, 0.087], [4.474, 7.663, 3.086], [3.988, 10.41, 6.994], [4.213, 6.137, 10.395], [10.673, 4.593, 3.698], [8.294, 8.848, 5.648], [8.14, 1.537, 8.606], [6.655, 0.301, 1.318], [6.886, 6.632, 7.103]]}}, "structure_relaxed_by_dft": {"cubic_cell_side_angstrom": 11.295, "positions_angstrom": {"C": [[8.129, 8.152, 0.161], [4.751, 9.039, 4.276], [7.169, 10.237, 2.592], [2.268, 3.152, 7.989], [4.639, 4.665, 9.379], [4.862, 10.872, 1.299], [5.688, 4.574, 1.805], [3.412, 9.028, 10.443]], "N": [[0.281, 10.628, 6.423], [7.443, 5.219, 4.242], [4.702, 6.157, 3.914], [5.268, 3.468, 4.308], [4.17, 4.863, 6.409], [4.053, 2.497, 0.28], [0.985, 10.135, 9.38], [6.59, 3.082, 10.84], [3.057, 0.057, 8.176], [10.036, 6.134, 3.059], [4.268, 2.019, 6.493], [0.691, 5.934, 6.265], [6.487, 1.839, 2.115], [4.984, 0.657, 4.065], [6.684, 3.401, 6.512], [5.434, 7.908, 1.564], [2.966, 7.402, 5.767], [8.607, 3.492, 1.473]], "O": [[2.595, 1.046, 2.012], [2.911, 7.692, 2.659], [1.092, 8.336, 7.471], [2.57, 6.151, 8.128], [4.748, 1.884, 9.109], [2.644, 0.421, 10.801], [9.006, 7.434, 5.076], [10.122, 9.612, 8.596], [7.632, 7.44, 2.878]], "Si": [[10.056, 8.18, 0.275], [9.643, 6.396, 8.768], [7.839, 3.599, 9.673], [7.252, 1.706, 6.399], [6.466, 5.398, 9.012], [1.11, 10.344, 4.865], [1.752, 6.891, 1.763], [3.402, 4.729, 7.972], [8.591, 10.484, 3.938], [5.875, 4.913, 3.586], [4.958, 8.182, 9.489], [1.542, 1.322, 4.636], [4.761, 9.249, 0.397], [0.327, 9.71, 7.846], [7.373, 9.134, 9.977], [7.707, 4.699, 5.949], [1.79, 7.003, 6.947], [3.506, 5.87, 5.131], [10.85, 5.099, 7.336], [3.515, 1.728, 8.03], [10.443, 1.739, 8.569], [10.74, 10.001, 10.188], [8.538, 6.493, 3.831], [1.783, 4.392, 1.64], [5.781, 6.126, 0.77], [5.337, 10.486, 3.214], [3.581, 0.888, 0.734], [8.447, 8.238, 7.984], [0.338, 4.56, 11.003], [5.172, 0.674, 5.82], [0.581, 3.582, 8.849], [10.764, 9.938, 3.174], [4.029, 3.552, 1.673], [1.313, 2.047, 2.41], [1.315, 4.881, 4.994], [2.582, 10.563, 9.674], [9.815, 3.787, 5.799], [5.87, 9.596, 7.857], [0.082, 6.778, 10.251], [7.777, 0.146, 10.451], [3.131, 9.085, 5.295], [10.905, 1.0, 6.256], [5.119, 2.156, 3.205], [9.55, 2.641, 2.715], [7.233, 8.531, 1.765], [10.049, 0.771, 10.796], [7.801, 6.314, 10.922], [6.913, 3.255, 1.222], [4.983, 3.026, 10.241], [10.889, 7.603, 2.381], [10.733, 0.793, 1.746], [5.059, 3.45, 5.994], [2.279, 7.461, 10.796], [1.477, 2.891, 6.24], [8.972, 1.413, 4.828], [6.016, 8.449, 5.798], [9.248, 4.434, 0.087], [4.477, 7.659, 3.107], [3.958, 10.391, 7.015], [4.187, 6.136, 10.432], [10.685, 4.587, 3.689], [8.295, 8.842, 5.664], [8.114, 1.564, 8.567], [6.669, 0.288, 1.302], [6.871, 6.616, 7.09]]}}, "run_times": ["melt and quenches on learned NEPs in LAMMPS, and an anneal on PET-MAD-S 1.6, 6 runs (100 atoms): 5,351 to 5,626 s each on 4 vCPUs (AMD EPYC).", "r²SCAN+rVV10 relaxation in VASP, 6 runs (100 atoms): 267 to 727 s each on 16 vCPUs (AMD EPYC, Intel Xeon).", "r²SCAN response to a field in VASP, 3 runs (100 atoms): 1,166 to 1,552 s each on 16 vCPUs (AMD EPYC, Intel Xeon).", "r²SCAN response to a field in VASP (again, by damped steps, as the Born charges had missed their sum rule) (100 atoms): 3,975 s on 16 vCPUs (Intel Xeon).", "r²SCAN+rVV10 force constants in VASP, 3 runs (100 atoms): 440 to 552 s each on 16 vCPUs (AMD EPYC, Intel Xeon).", "r²SCAN+rVV10 elastic constants in VASP, 6 runs (100 atoms): 774 to 1,257 s each on 16 vCPUs (AMD EPYC, Intel Xeon).", "HSE06 levels in VASP, 4 runs (100 atoms): 120 to 135 s each on 16 vCPUs (AMD EPYC).", "r²SCAN optical spectrum in VASP, 4 runs (100 atoms): 302 to 489 s each on 16 vCPUs (AMD EPYC).", "r²SCAN response to a field in VASP (again, by damped steps, as the Born charges had missed their sum rule), with no result: 11,747 s on 16 vCPUs (AMD EPYC).", "r²SCAN response to a field in VASP, with no result: 81 s on 16 vCPUs (AMD EPYC)."]}